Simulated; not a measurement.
{"formula": "CsK4CuAs2", "space_group": "P6_3/mmc", "property": "spin–orbit splittings at the band edges", "method": {"name": "r²SCAN with spin–orbit coupling", "program": "dft", "known_error": "In our tests on 11 semiconductors with no atom heavier than tellurium, r²SCAN's split-off energies were typically 5% under the measured ones (in Carrier and Wei, arXiv:cond-mat/0403409), while its gaps are usually too narrow, and its spin splittings have had only one test against measurement (Sakano et al., arXiv:1205.3005)."}, "notes": ["The bands, and so the gap, were made self-consistent with spin–orbit coupling, with no atom moved.", "The crystal has an inversion, which with time reversal keeps every level twofold, so no band's spins are split."], "caution": "The crystal's structure or ground state is in some doubt; see the notes after the results.", "structure": {"cell": {"a": 5.792, "c": 18.66}, "sites": [["Cs", "2c", "1/3", "2/3", 0.25], ["K", "4e", 0, 0, 0.1431], ["K", "4f", "1/3", "2/3", 0.0489], ["Cu", "2d", "1/3", "2/3", 0.75], ["As", "4f", "1/3", "2/3", 0.6257]], "relaxed_in": "r²SCAN+rVV10", "starting_structure": "a calculated one, made by putting other elements into a structure from the Materials Project or the Crystallography Open Database and relaxing it with the learned potential PET-OMat"}, "values": {"r²SCAN_gap_without_the_coupling_eV": 0.75, "r²SCAN_gap_with_the_coupling_eV": 0.73, "valence_top_at": "Γ", "conduction_bottom_at": "Γ", "valence_spin_splitting_meV": 0, "valence_spin_splitting_coefficient_α_eV_Å": 0, "conduction_spin_splitting_meV": 0, "conduction_spin_splitting_coefficient_α_eV_Å": 0}, "ground_state": {"method": "r²SCAN+rVV10", "program": "dft", "energy_above_hull_meV_per_atom": 5, "magnetic_order": "none"}, "notes_on_the_results": {"notes": ["Without the coupling, neither edge is a threefold level that lies clear of the other bands, so no split-off energy is given.", "The remaining notes are on the crystal's structure and ground state.", "At its size, the gap in r²SCAN+rVV10 is typically 20 to 40% too narrow, by our tests, and can be under half the real one."]}, "run_times": {"this_property": ["r²SCAN single point, 2 runs (16 atoms): 21 s (32 k-points) and 32 s (98 k-points) on 4 vCPUs (Intel Xeon).", "r²SCAN single point with band energies (16 atoms, 54 k-points, bands at 45 k-points): 13 s on 16 vCPUs (Intel Xeon).", "r²SCAN single point with band energies (16 atoms, 54 k-points, bands at 13 k-points): 36 s on 4 vCPUs (Intel Xeon).", "r²SCAN+SOC single point with band energies (16 atoms, 50 k-points, with a search for the band edges over many further k-points): 22 s on 16 vCPUs (Intel Xeon).", "Together these used 15 vCPU-minutes."]}}